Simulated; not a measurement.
{"material": "amorphous Ta₆₇Ba₃₃ oxide", "family": "optical oxide films and glasses", "design": {"base": "Ta", "second": "Ba", "second_percent": 33, "third": null, "third_percent": 0, "fourth": null, "fourth_percent": 0}, "nominal_atomic_percent": {"Ba": 10.98, "O": 66.72, "Ta": 22.3}, "method": "The learned potential PET-MAD-S 1.6 cooled 6 melts of about 99 atoms (starting temperature 4200 to 4500 K) at 91 to 99 K/ps, with its pressure corrected to DFT's, to 45% of their starting temperature, and then to 300 K in a few ps. r²SCAN+rVV10 then relaxed each glass's atoms and volume at 0 K. Springs kept the hot anions from pairing. So fast a quench leaves more disorder than a real glass has, and the composition may really crystallise or unmix. VASP then calculated the cells in r²SCAN+rVV10 at one k-point, without spin. A cell counts as relaxed if no force is over 0.15 eV/Å. A learned potential proposes how the ions follow a strain or a field, and directions in which it slides are pinned. That can leave one cell's modulus a fifth too high. The moduli are Voigt's averages, an upper bound. Neighbours are counted within 1.32 times the cation's usual distance to its three nearest anions, and their means are over the cations. The mean bond length averages each kind of bond's median. The formation energy is from the elements' crystals and molecules, whose runs had their own cutoff and k-meshes, with no correction. The electrons' responses are plain r²SCAN's. The spectrum is of independent electrons on a finer mesh, with the empty bands raised by HSE06's shift. Tauc's line is fitted where α is 30,000 to 200,000 per cm, and no gap is given where it ends well below the cells' lowest transitions. The index is at 633 nm, from ε∞ in a finite field, with that spectrum's dispersion.", "check_against_measurements": {"summary": "Against measurements on dense films and bulk glasses of oxides and oxynitrides, this method's mean error, and its root-mean-square error in a change, were: density 1% low and 5% (45 cases); Young's modulus 18% low and 21% (29 cases); index 1% high and 3% (34 cases); dielectric constant κ 3% low and 37% (76 cases); Tauc gap 13% low and 23% (31 cases, and 1 with no value). Over amorphous materials of all sorts, they were 1% high and 2% for 50 bond lengths, and 1% high and 13% for 53 coordination numbers. No formation energy or thermal conductivity was compared.", "properties": {"density": {"bar": "met", "least_change_taken_as_resolved": "12%"}, "Young's modulus": {"bar": "missed, with an error in a change of 21% (23% among films), against a bar of 11% and 64% for predicting no change", "least_change_taken_as_resolved": "26%"}, "refractive index": {"bar": "missed, with an error in a change of 4.1% among films, against a bar of 3.5% and 19% for predicting no change", "least_change_taken_as_resolved": "7%"}, "dielectric constant κ": {"bar": "missed, with an error in a change of 37% (45% among films), against a bar of 15% and 90% for predicting no change", "least_change_taken_as_resolved": "57%"}, "Tauc gap": {"bar": "missed, with an error in a change of 23%, against a bar of 9% and 39% for predicting no change", "least_change_taken_as_resolved": "26%"}, "mean bond length": {"bar": "missed, with an error in a change of 2.7% among films, against a bar of 2% and 22% for predicting no change", "least_change_taken_as_resolved": "4%"}, "mean coordination number": {"bar": "missed, with an error in a change of 13% (15% among films), against a bar of 10% and 69% for predicting no change", "least_change_taken_as_resolved": "17%"}}}, "density_g_per_cm3": {"mean": 6.883, "standard_error": 0.055, "cells": 6}, "youngs_modulus_gpa": {"mean": 62.046, "standard_error": 3.507, "cells": 6}, "refractive_index": {"mean": 1.939, "standard_error": 0.016, "cells": 4}, "static_dielectric_constant": {"mean": 13.674, "standard_error": 0.876, "cells": 4}, "tauc_gap_ev": {"mean": 4.981, "standard_error": 0.045, "cells": 4}, "mean_coordination": {"mean": 6.31, "standard_error": 0.041, "cells": 6}, "mean_bond_length_angstrom": {"mean": 2.306, "standard_error": 0.009, "cells": 6}, "formation_energy_ev_per_atom": {"mean": -3.183, "standard_error": 0.003, "cells": 6}, "reuss_lower_bound_on_youngs_modulus_gpa": 52.161, "neighbours": {"Ba": {"O": {"number": 7.892, "median_distance_angstrom": 2.786}}, "O": {"Ba": {"number": 1.299, "median_distance_angstrom": 2.786}, "Ta": {"number": 1.848, "median_distance_angstrom": 1.969}}, "Ta": {"O": {"number": 5.53, "median_distance_angstrom": 1.969}}}, "spectrum": {"note": "Near and below the gap it includes the defect states that so fast a quench leaves.", "photon_energy_ev": [4.0, 4.5, 5.0, 5.5, 6.0, 6.5, 7.0, 7.5, 8.0], "epsilon_2": [0.0, 0.001, 0.038, 0.492, 1.718, 3.184, 4.111, 4.432, 4.321]}, "notes_on_the_results": {"remarks": ["HSE06's highest filled and lowest empty levels at Γ, which may be a defect's, lie 4.97, 4.65, 4.48, 4.74 eV apart in the cells. It puts the six levels on each side of the gap 1.05 eV further apart, on average, than r²SCAN does.", "Tauc's line is fitted to the cells' mean r²SCAN spectrum of independent electrons, raised by that much, where α is 30,000 to 200,000 cm⁻¹. α first reaches 10,000 cm⁻¹ at 5.15 eV and 100,000 cm⁻¹ at 5.70 eV.", "The cells' own indices are 1.908, 1.925, 1.981, 1.941, and those cells' mean density is 6.850 g/cm³."]}, "run_times": ["melt and quench on the learned potential PET-MAD-S 1.6 (with VASP's single points, to correct its pressure), 6 runs (97 to 99 atoms): 6,395 to 12,802 s each on 4 vCPUs (AMD EPYC).", "r²SCAN+rVV10 relaxation in VASP, 6 runs (97 to 99 atoms): 869 to 3,307 s each on 16 vCPUs (AMD EPYC, Intel Xeon).", "r²SCAN response to a field in VASP, 4 runs (99 atoms): 1,307 to 3,634 s each on 16 vCPUs (AMD EPYC, Intel Xeon).", "r²SCAN response to a field in VASP (again, by damped steps, as the Born charges had missed their sum rule) (99 atoms): 5,341 s on 16 vCPUs (AMD EPYC).", "r²SCAN+rVV10 force constants in VASP, 4 runs (99 atoms): 1,162 to 1,863 s each on 16 vCPUs (AMD EPYC, Intel Xeon).", "r²SCAN+rVV10 elastic constants in VASP, 6 runs (97 to 99 atoms): 1,302 to 2,264 s each on 16 vCPUs (AMD EPYC, Intel Xeon).", "HSE06 levels in VASP, 4 runs (99 atoms): 308 to 427 s each on 16 vCPUs (AMD EPYC).", "r²SCAN optical spectrum in VASP, 4 runs (99 atoms): 662 to 1,082 s each on 16 vCPUs (Intel Xeon)."]}